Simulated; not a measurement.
{"formula": "C3H3LiMnO6", "space_group": "P2_13", "property": "effective masses", "method": {"name": "r²SCAN+U+rVV10 without spin–orbit coupling or phonons, as the bare bands' conductivity masses, averaged over each edge's carriers at 300 K", "program": "The DFT code and BoltzTraP2 26.3.1"}, "notes": ["The distance to the next band is the least at one k-point, among the states within 0.1 eV of the edge.", "The masses are averaged over magnetic domains.", "The moments are held in their order, which a real crystal may have lost at 300 K. Another order, even of nearly the same energy, can halve or double a heavy mass.", "These masses can depend strongly on the U, and with the same U two codes differed by a quarter in one of our tests. Real carriers in such a crystal may hop as small polarons, which are left out.", "Coordinates of k are in the reciprocal axes of the conventional cell.", "The remaining notes are on the crystal's structure and ground state.", "In our tests on oxides of divalent Mn or Ni, the gap in r²SCAN with a U was mostly too narrow, by up to 1.8 eV.", "r²SCAN+U+rVV10 can choose the wrong magnetic order, or give one to a crystal that really has none."], "caution": "Some of these results are doubtful; see the notes after them.", "structure": {"cell": {"a": 8.658}, "sites": [["Li", "4a", 0.0814, 0.0814, 0.0814], ["Mn", "4a", 0.6125, 0.6125, 0.6125], ["H", "12b", 0.0288, 0.4526, 0.7621], ["C", "12b", 0.0165, 0.2386, 0.4047], ["O", "12b", 0.0512, 0.1223, 0.3258], ["O", "12b", 0.0513, 0.8565, 0.1453]], "relaxed_in": "r²SCAN+U+rVV10 (U = 1.7 eV on Mn)", "starting_structure": "a calculated one from the Materials Cloud three-dimensional crystals database, as copied in the data set Massive Atomic Diversity"}, "values": {"electron_mass_mₑ": 30, "electron_density_of_states_mass_mₑ": 20, "effective_density_of_conduction_states_at_300_K_per_cm3": 2.2e+21, "conduction_bottom_at": "near k = (0.5, 0.5, 0.38)", "distance_to_the_next_conduction_band_of_its_spin_eV": 0.0, "hole_mass_mₑ": 32, "hole_density_of_states_mass_mₑ": 17, "effective_density_of_valence_states_at_300_K_per_cm3": 1.7e+21, "valence_top_at": "near k = (0.5, 0.5, 0.38)", "distance_to_the_next_valence_band_of_its_spin_eV": 0.0}, "ground_state": {"method": "r²SCAN+U+rVV10", "program": "dft", "energy_above_hull_meV_per_atom": 141, "magnetic_order": "antiferromagnetic", "kind_of_order_is_decided_in_this_method": false}, "notes_on_the_results": {"notes": ["The remaining notes are on the crystal's structure and ground state.", "The magnetic order is undecided, since the lowest states are too close to rank with confidence.", "The gap depends on the order: in r²SCAN+U+rVV10 and on the same k-points, another state, with a net moment of 5.0 μB per formula unit, has a gap that is 0.09 eV narrower."], "on_the_method": {"known_error": "We have no test on magnets or on bands as narrow as its electrons' and holes', whose masses depend strongly on the functional and the U, and whose real carriers often hop as small polarons."}}, "run_times": {"this_property": ["r²SCAN+U+rVV10 single point with band energies, 6 runs (56 atoms, 54 k-points, spin-polarised): from 45 s (bands at 2 k-points) to 8.0 min (bands at 320 k-points) on 16 vCPUs (AMD EPYC), summing to 24 min.", "BoltzTraP2, band interpolation and Boltzmann transport (56 atoms, 22 bands, 233 irreducible k-points): 6 s on 4 vCPUs (AMD EPYC).", "Together these used 6.3 vCPU-hours."]}}